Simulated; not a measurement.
{"material": "amorphous SiO₂/largely crystalline HfO₂ with an oxide layer of 50% In and 50% Mo", "family": "dipole layers between amorphous silica and largely crystalline hafnia", "design": {"dopant": "Mo", "codopant": "In", "share": 50}, "added_cations_1e14_per_cm2": {"In": 3.63, "Mo": 3.63}, "method": "Learned potentials made this structure. NEP89 quenched the two films, and PET-MAD relaxed them, and then, with every mass set to 25 u, melted the middle of the stack at 5000 K, held it at 3200 K for 4.5 ps, cooled it to 1400 K in 9 ps and then to 100 K, and relaxed it. r²SCAN at 500 eV (PAW, Γ point, dipole correction) then relaxed it for up to 12 steps, towards 0.12 eV/Å. Atoms tagged 0 stayed where the potentials put them, and those tagged 2 moved as one body. The undoped stacks' and crystalline oxides' values were calculated beforehand in the DFT code, with the same PAW files. A threshold shift is the vacuum step of a blank, which is the same stack with a layer of HfO₂, less this stack's.", "check_against_measurements": "This method missed its check: for six elements, differences between mean shifts were 0.32 V off, where 0.25 was allowed and predicting no change gives 0.44. That supports a large change's direction, and not its size. The other quantities are unchecked. No measured shift was compared for In. No measured shift was compared for Mo.", "limits": "There is no silicon channel, gate metal or fixed charge, and the layer was put at the interface by hand. The potentials have no explicit long-range electrostatics. PET-MAD's energies favour large dipoles more than r²SCAN's do, so it probably exaggerates differences between layers. The slab's free faces can set its gap. The melt's height is fixed by an assumed volume for each oxide, which the added thickness mostly repeats.", "note": "This is one small glass. Its step scatters from glass to glass by 0.6 to 1.2 V, depending on the layer, so only the mean of many is a prediction. A state's shares are as the DFT code divides it among the atoms, and another division would give other shares.", "zero_of_the_shifts": "The blank only adds HfO₂ to HfO₂, which should shift nothing, yet its vacuum step lies 0.26 ± 0.05 V from that of the stack with no layer, for an unknown cause. So the zero of these shifts is unsure by about that much, and those from the blank were mostly more negative than the measured ones. This layer's mean shift is negative from the blank and positive from the stack with no layer, so the calculation doesn't show which way it moves a threshold.", "threshold_shift_of_all_cells_V": {"mean": -0.236, "standard_error": 0.079, "cells": 126, "mean_from_the_stack_with_no_layer": 0.022}, "r2SCAN": {"vacuum_step_hafnia_less_silica_eV": -0.484, "slab_gap_eV": 2.091, "highest_filled_state_shares": {"Si": 0.0, "O": 0.94, "Hf": 0.06, "Mo": 0.0, "In": 0.0}, "lowest_empty_state_shares": {"Si": 0.02, "O": 0.39, "Hf": 0.0, "Mo": 0.57, "In": 0.02}, "threshold_shift_V": -0.368, "largest_force_left_eV_per_angstrom": 0.087, "dopants": {"In": {"effective_coordination_number": 4.45, "oxygen_bond_angstrom": 2.104, "share_of_its_oxygens_on_Si": 0.38, "share_of_its_oxygens_on_Hf": 0.31}, "Mo": {"effective_coordination_number": 3.87, "oxygen_bond_angstrom": 1.766, "share_of_its_oxygens_on_Si": 0.12, "share_of_its_oxygens_on_Hf": 0.44}}, "Si_O_Si_bridges": 44, "oxygens_on_one_Si": 8, "O_O_bonds": 0}, "structure_from_the_learned_potentials": {"cell_angstrom": [10.5, 10.5, 30.0], "elements": "Si O Si O O O O O O Si O O O O Si Si O Si O Si O O O O Si O Si Si O O Si O O Si Si Si O O O Si O Si O O O Si Si Si Si O O O O O O O O O O O Si Si O O Si O O Si O O O O O O O Hf Hf O O Hf O O O Hf O O Hf O Hf O O Hf O Hf O O Hf Hf O O Hf O O Hf O O O O Hf Hf Hf O O O O O Hf O Hf O O O O O O O O Hf Hf O O O Hf Hf Hf O O O O O O Hf Hf O Mo Mo O In O In O O O O O O Mo O In O O Mo O In O O O O O O", "tags": "00010100001101010001111001111001111101100101001000011001000111011110001111212111112121212121211111221211212122221112212222211211122122121222122211111111111111111111111111", "positions_angstrom": [[9.522, 5.212, 6.467], [1.116, 10.161, 7.678], [8.882, 2.516, 6.46], [3.516, 6.726, 15.034], [2.77, 6.05, 5.635], [6.141, 1.536, 13.338], [8.828, 3.955, 5.684], [6.67, 3.954, 9.033], [2.35, 8.626, 5.753], [1.227, 9.735, 6.088], [2.426, 2.91, 11.922], [0.065, 3.823, 12.075], [7.623, 1.512, 6.193], [4.848, 8.091, 10.308], [9.323, 7.994, 6.407], [3.311, 4.486, 9.192], [2.025, 3.406, 5.372], [4.542, 7.228, 8.918], [2.175, 1.933, 7.423], [4.903, 6.66, 14.173], [8.472, 1.156, 10.595], [0.133, 1.269, 9.135], [9.2, 9.757, 12.607], [5.944, 7.46, 8.099], [6.15, 8.318, 6.719], [4.819, 7.881, 13.015], [1.128, 7.116, 11.684], [10.012, 7.926, 9.476], [2.551, 0.918, 9.93], [8.635, 5.38, 7.835], [1.447, 2.0, 5.966], [0.028, 9.194, 19.677], [5.844, 2.048, 10.914], [8.559, 7.078, 11.758], [9.018, 4.195, 11.83], [2.45, 1.334, 11.521], [1.71, 0.561, 5.245], [4.19, 3.178, 9.468], [5.982, 9.991, 11.731], [3.375, 7.465, 6.203], [9.518, 6.581, 5.625], [5.369, 0.954, 12.026], [7.717, 8.217, 6.299], [4.203, 5.778, 9.562], [3.365, 7.484, 7.828], [2.111, 4.739, 6.349], [1.536, 4.203, 11.526], [8.258, 4.146, 8.81], [6.875, 0.624, 7.36], [3.033, 4.495, 7.644], [9.944, 7.774, 7.913], [2.074, 2.605, 16.35], [1.161, 0.617, 12.237], [5.924, 9.937, 6.812], [8.842, 2.826, 8.058], [9.865, 9.463, 9.922], [4.935, 7.755, 5.748], [0.576, 4.932, 6.847], [10.242, 9.147, 5.719], [0.896, 7.276, 10.088], [9.239, 0.41, 9.412], [5.714, 2.681, 9.425], [5.98, 1.523, 8.352], [8.822, 7.069, 10.169], [5.637, 8.379, 11.731], [8.935, 4.253, 10.239], [10.112, 7.506, 12.381], [1.67, 0.915, 8.575], [10.326, 1.927, 6.089], [8.086, 10.448, 8.205], [1.876, 4.39, 9.951], [7.157, 7.793, 11.942], [6.755, 0.865, 19.165], [2.937, 4.268, 19.907], [1.422, 4.678, 24.75], [1.343, 0.151, 19.308], [8.428, 6.122, 23.22], [2.541, 1.883, 18.847], [8.357, 8.8, 20.823], [10.026, 7.498, 20.682], [7.148, 9.43, 15.563], [1.484, 1.25, 21.094], [6.67, 2.287, 22.744], [9.964, 2.6, 20.614], [1.416, 2.234, 24.688], [9.002, 0.974, 14.552], [3.171, 3.53, 24.327], [1.453, 6.839, 21.045], [6.672, 3.537, 24.331], [4.066, 4.104, 17.618], [4.925, 9.928, 24.747], [3.325, 2.455, 20.708], [10.169, 7.53, 22.729], [3.295, 7.643, 20.535], [8.408, 1.032, 21.111], [2.974, 9.454, 19.624], [8.545, 10.258, 19.452], [5.164, 10.027, 19.047], [6.675, 10.257, 22.934], [8.428, 9.934, 24.745], [6.713, 2.432, 20.548], [3.175, 5.001, 22.935], [3.426, 6.624, 18.791], [6.78, 7.487, 20.46], [10.172, 10.256, 22.923], [6.373, 3.595, 18.785], [3.17, 2.28, 22.739], [8.305, 3.569, 20.652], [4.926, 0.871, 23.225], [10.175, 8.783, 24.313], [1.423, 0.868, 23.212], [10.164, 2.284, 22.733], [1.175, 7.762, 16.876], [4.536, 1.101, 17.298], [10.053, 1.21, 19.15], [8.424, 2.242, 24.696], [4.926, 6.119, 23.224], [6.315, 6.408, 18.764], [3.177, 8.782, 24.317], [6.686, 7.535, 22.738], [3.179, 7.528, 22.734], [3.177, 10.253, 22.926], [4.919, 4.68, 24.755], [0.744, 5.001, 16.896], [5.171, 8.768, 20.586], [1.425, 7.486, 24.682], [4.788, 1.045, 20.833], [1.983, 3.795, 18.164], [5.665, 2.87, 17.122], [8.435, 7.491, 24.695], [6.674, 5.007, 22.941], [7.023, 8.906, 18.712], [8.423, 0.875, 23.218], [1.424, 6.114, 23.216], [4.869, 5.005, 19.354], [4.918, 2.237, 24.701], [8.401, 6.324, 21.121], [4.93, 7.487, 24.693], [8.424, 4.685, 24.752], [10.174, 5.001, 22.931], [4.911, 6.318, 21.05], [6.68, 8.784, 24.323], [10.171, 3.531, 24.323], [1.426, 9.928, 24.738], [0.421, 9.547, 12.922], [8.2, 0.247, 15.99], [0.471, 3.766, 19.426], [8.172, 1.094, 12.605], [1.767, 5.713, 12.127], [6.249, 3.746, 13.626], [3.112, 0.451, 14.914], [9.962, 6.542, 18.878], [1.74, 10.359, 17.271], [6.21, 3.813, 15.594], [7.234, 1.552, 16.643], [6.141, 6.826, 15.192], [2.848, 1.013, 16.483], [8.899, 6.934, 16.368], [3.29, 7.509, 16.871], [4.766, 8.828, 17.421], [5.067, 3.6, 20.904], [10.408, 6.562, 17.178], [0.569, 9.489, 14.581], [6.656, 7.663, 16.952], [9.169, 10.116, 17.33], [8.073, 3.199, 12.663], [8.488, 5.61, 12.408], [3.793, 0.776, 12.178], [1.851, 8.423, 12.292], [5.083, 5.321, 13.225]]}, "structure_after_r2SCAN": {"cell_angstrom": [10.5, 10.5, 30.0], "elements": "Si O Si O O O O O O Si O O O O Si Si O Si O Si O O O O Si O Si Si O O Si O O Si Si Si O O O Si O Si O O O Si Si Si Si O O O O O O O O O O O Si Si O O Si O O Si O O O O O O O Hf Hf O O Hf O O O Hf O O Hf O Hf O O Hf O Hf O O Hf Hf O O Hf O O Hf O O O O Hf Hf Hf O O O O O Hf O Hf O O O O O O O O Hf Hf O O O Hf Hf Hf O O O O O O Hf Hf O Mo Mo O In O In O O O O O O Mo O In O O Mo O In O O O O O O", "tags": "00010100001101010001111001111001111101100101001000011001000111011110001111212111112121212121211111221211212122221112212222211211122122121222122211111111111111111111111111", "positions_angstrom": [[9.522, 5.212, 6.467], [1.116, 10.161, 7.678], [8.882, 2.516, 6.46], [3.455, 6.659, 14.924], [2.77, 6.05, 5.635], [6.156, 1.546, 13.324], [8.828, 3.955, 5.684], [6.67, 3.954, 9.033], [2.35, 8.626, 5.753], [1.227, 9.735, 6.088], [2.405, 2.936, 11.92], [0.079, 3.938, 12.076], [7.623, 1.512, 6.193], [4.825, 8.12, 10.278], [9.323, 7.994, 6.407], [3.322, 4.49, 9.191], [2.025, 3.406, 5.372], [4.542, 7.228, 8.918], [2.175, 1.933, 7.423], [4.832, 6.552, 14.072], [8.468, 1.165, 10.564], [0.13, 1.287, 9.109], [9.193, 9.725, 12.49], [5.944, 7.46, 8.099], [6.15, 8.318, 6.719], [4.784, 7.79, 12.94], [1.133, 7.145, 11.692], [10.02, 7.94, 9.477], [2.527, 0.919, 9.943], [8.635, 5.38, 7.835], [1.447, 2.0, 5.966], [0.138, 8.973, 19.497], [5.846, 2.032, 10.903], [8.549, 7.104, 11.755], [9.022, 4.231, 11.818], [2.427, 1.358, 11.536], [1.71, 0.561, 5.245], [4.192, 3.176, 9.459], [5.927, 9.986, 11.738], [3.375, 7.465, 6.203], [9.518, 6.581, 5.625], [5.356, 0.964, 12.037], [7.717, 8.217, 6.299], [4.23, 5.774, 9.551], [3.365, 7.484, 7.828], [2.111, 4.739, 6.349], [1.562, 4.259, 11.537], [8.258, 4.146, 8.81], [6.875, 0.624, 7.36], [3.033, 4.495, 7.644], [9.944, 7.774, 7.913], [2.141, 2.337, 16.174], [1.138, 0.657, 12.26], [5.924, 9.937, 6.812], [8.842, 2.826, 8.058], [9.895, 9.484, 9.889], [4.935, 7.755, 5.748], [0.576, 4.932, 6.847], [10.242, 9.147, 5.719], [0.898, 7.293, 10.093], [9.245, 0.418, 9.394], [5.716, 2.679, 9.429], [5.98, 1.523, 8.352], [8.823, 7.101, 10.166], [5.616, 8.376, 11.71], [8.955, 4.27, 10.224], [10.112, 7.479, 12.384], [1.67, 0.915, 8.575], [10.326, 1.927, 6.089], [8.086, 10.448, 8.205], [1.893, 4.424, 9.956], [7.145, 7.819, 11.917], [6.88, 0.662, 19.008], [3.064, 4.053, 19.701], [1.539, 4.477, 24.581], [1.456, -0.066, 19.151], [8.545, 5.922, 23.051], [2.636, 1.661, 18.672], [8.472, 8.59, 20.657], [10.147, 7.286, 20.513], [7.425, 9.093, 15.272], [1.6, 1.042, 20.924], [6.788, 2.087, 22.575], [10.09, 2.386, 20.448], [1.533, 2.034, 24.518], [9.089, 0.93, 14.446], [3.288, 3.33, 24.157], [1.569, 6.632, 20.878], [6.789, 3.336, 24.161], [4.191, 3.879, 17.414], [5.042, 9.728, 24.577], [3.437, 2.251, 20.535], [10.286, 7.329, 22.56], [3.414, 7.436, 20.382], [8.53, 0.826, 20.943], [3.082, 9.239, 19.485], [8.666, 10.046, 19.29], [5.283, 9.839, 18.896], [6.792, 10.056, 22.764], [8.545, 9.734, 24.575], [6.839, 2.231, 20.392], [3.292, 4.8, 22.765], [3.525, 6.434, 18.626], [6.901, 7.279, 20.292], [10.289, 10.056, 22.754], [6.491, 3.374, 18.622], [3.287, 2.079, 22.569], [8.433, 3.357, 20.469], [5.043, 0.671, 23.055], [10.292, 8.583, 24.143], [1.54, 0.668, 23.042], [10.281, 2.083, 22.564], [1.169, 7.516, 16.695], [4.621, 0.915, 17.186], [10.178, 0.993, 18.984], [8.541, 2.041, 24.527], [5.043, 5.919, 23.054], [6.421, 6.2, 18.591], [3.294, 8.582, 24.147], [6.803, 7.335, 22.569], [3.296, 7.328, 22.565], [3.294, 10.052, 22.757], [5.036, 4.48, 24.585], [0.792, 4.743, 16.729], [5.299, 8.561, 20.409], [1.542, 7.286, 24.513], [4.894, 0.84, 20.656], [2.092, 3.566, 17.97], [5.808, 2.671, 16.971], [8.552, 7.291, 24.526], [6.792, 4.807, 22.772], [7.153, 8.696, 18.527], [8.54, 0.675, 23.049], [1.542, 5.914, 23.047], [4.979, 4.797, 19.174], [5.035, 2.037, 24.531], [8.519, 6.12, 20.946], [5.048, 7.287, 24.524], [8.542, 4.485, 24.582], [10.291, 4.801, 22.761], [5.025, 6.107, 20.872], [6.798, 8.584, 24.153], [10.288, 3.331, 24.153], [1.543, 9.728, 24.568], [0.391, 9.573, 12.923], [8.302, 0.003, 15.794], [0.624, 3.541, 19.275], [8.176, 1.102, 12.571], [1.834, 5.768, 12.126], [6.317, 3.796, 13.621], [3.249, 0.192, 14.796], [10.054, 6.311, 18.714], [1.905, 10.058, 17.137], [6.561, 3.678, 15.567], [7.134, 1.133, 16.415], [6.104, 6.616, 15.056], [2.965, 0.773, 16.356], [8.903, 6.628, 16.218], [3.299, 7.434, 16.779], [4.881, 8.653, 17.258], [5.182, 3.393, 20.729], [10.438, 6.29, 17.004], [0.474, 9.456, 14.586], [6.749, 7.438, 16.79], [9.263, 9.966, 17.166], [8.104, 3.202, 12.626], [8.425, 5.626, 12.379], [3.778, 0.825, 12.184], [1.82, 8.481, 12.278], [4.968, 5.187, 13.144]]}, "run_times": ["melt and quench of 2 cells with the learned potential PET-MAD, 64 runs (170 atoms): 1,964 to 9,350 s each on 4 vCPUs (AMD EPYC, Intel Xeon).", "r²SCAN relaxation, 128 runs (170 atoms): 116 to 1,309 s each on 16 vCPUs (AMD EPYC, Intel Xeon).", "HSE06 single point, 4 runs (170 atoms): 805 to 995 s each on 16 vCPUs (Intel Xeon)."]}